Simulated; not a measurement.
{"formula": "ZrFe4Sb", "space_group": "F-43m", "property": "Mössbauer parameters", "of": {"nucleus": "121Sb"}, "method": {"name": "r²SCAN", "program": "dft", "known_error": "In our tests its isomer shifts missed 16 measured ones by 0.5 mm/s on average, and its quadrupole couplings missed 83 measured ones of various elements, three of them Sb's, by 10% in the median."}, "notes": ["The parameters are for atoms at rest. Velocities are for the γ ray of 37.13 keV.", "The hyperfine field rests on the calculated magnetic order, leaves out its orbital and dipolar parts, and isn't given as a value. At Sb in Pd₂MnSb it was 15% too large (Phys. Rev. C 13, OSTI 7362589).", "The isomer shift is against InSb, from the density at the nucleus by a straight line that is fitted to the measured shifts of 16 sites. In our tests that line put InSb itself at +0.47 mm/s, and not at zero. How well it ranks similar crystals hasn't been tested.", "The values leave out spin–orbit coupling.", "The remaining notes are on the crystal's structure and ground state.", "r²SCAN puts the magnetic metals Cr, Fe and Co too low in energy beside many of their compounds, so one that has been made can seem unstable, most of all where that element is among its competing phases.", "r²SCAN can give a metal moments that are too large, or that the real one lacks, and can choose the wrong order."], "values": {"sites": {"Sb": {"isomer_shift_mm_per_s": 2.42, "quadrupole_coupling_mm_per_s": 0, "contact_hyperfine_field_T": null}}}, "structure": {"cell": {"a": 7.076}, "sites": [["Zr", "4a", 0, 0, 0], ["Fe", "16e", 0.6257, 0.6257, 0.6257], ["Sb", "4c", 0.25, 0.25, 0.25]], "relaxed_in": "r²SCAN", "starting_structure": "a calculated one from the Alexandria database"}, "ground_state": {"method": "r²SCAN", "program": "dft", "energy_above_hull_meV_per_atom": 130, "magnetic_order": "ferrimagnetic"}, "notes_on_the_results": {"notes": ["At Sb the calculation gives a contact hyperfine field of +88.7 T, counted as positive along the crystal's net spin moment.", "By Löwdin's projections, Sb's valence shell holds 1.56 s and 3.79 p electrons. These counts move charge from anions to cations, so they compare only between sites with like neighbours, and to about 0.03 electron. In a few test crystals an s electron was worth about −19 mm/s of shift, and a p electron +1."]}, "run_times": {"this_property": ["r²SCAN single point with electric field gradients, 2 runs (6 atoms, spin-polarised): 50 s (13×13×13 k-mesh) and 2.8 min (16×16×16 k-mesh) on 4 vCPUs.", "r²SCAN single point (6 atoms, 1,024 k-points, spin-polarised): 34 s on 4 vCPUs (AMD EPYC).", "Together these used 17 vCPU-minutes."]}}